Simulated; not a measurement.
{"material": "amorphous Zn₆₅W₂₀Ga₁₅ oxide", "nominal_atomic_percent": {"Ga": 6.06, "O": 59.6, "W": 8.08, "Zn": 26.26}, "how_its_cells_were_made": "The learned potential PET-MAD-S 1.6 cooled 6 melts of about 99 atoms (starting temperature 3200 to 4000 K) at 71 to 89 K/ps, with its pressure corrected to DFT's, to 45% of their starting temperature, and then to 300 K in a few ps. VASP, in r²SCAN+rVV10 without spin, then relaxed each glass's atoms and volume at 0 K. Springs kept the hot anions from pairing. So fast a quench leaves more disorder than a real glass has, and the composition may really crystallise or unmix.", "cell": "Number 1 of 6. One cell's values scatter about the glass's.", "atoms_in_the_cell": {"Ga": 6, "O": 59, "W": 8, "Zn": 26}, "structure": {"method": "A learned potential's quench, last relaxed in r²SCAN+rVV10 by our DFT code.", "cubic_cell_side_angstrom": 10.963, "positions_angstrom": {"Ga": [[7.34, 9.55, 4.33], [9.29, 7.94, 9.82], [5.6, 0.96, 2.84], [9.58, 5.57, 3.01], [2.08, 4.03, 9.68], [6.37, 8.21, 10.35]], "O": [[4.7, 6.31, 2.13], [8.88, 2.98, 3.97], [6.61, 1.86, 9.56], [3.66, 0.24, 7.5], [3.95, 5.78, 4.61], [4.82, 6.2, 7.09], [2.17, 8.11, 8.34], [5.88, 10.61, 5.77], [8.18, 8.14, 3.45], [1.97, 4.32, 3.52], [3.15, 5.38, 9.13], [7.24, 2.12, 6.47], [8.68, 10.92, 8.61], [0.52, 4.28, 10.54], [8.35, 0.18, 3.97], [1.55, 7.06, 3.61], [7.57, 6.53, 6.42], [6.29, 4.57, 5.04], [5.5, 1.46, 1.04], [10.29, 4.22, 1.98], [4.69, 3.62, 2.9], [0.8, 0.87, 7.52], [9.68, 1.38, 6.09], [6.03, 10.07, 3.06], [9.98, 5.83, 4.74], [9.24, 1.05, 0.71], [6.47, 10.02, 10.52], [6.38, 1.99, 4.14], [7.39, 2.93, 1.68], [0.23, 9.64, 2.41], [4.71, 7.48, 10.27], [7.65, 8.0, 9.0], [1.86, 6.14, 6.42], [1.41, 7.69, 0.41], [1.24, 1.74, 1.44], [7.77, 5.48, 2.56], [9.65, 3.0, 8.17], [3.46, 9.06, 5.32], [2.98, 2.44, 9.87], [2.68, 5.02, 1.22], [0.48, 3.19, 5.53], [5.85, 7.61, 4.57], [10.45, 6.98, 2.03], [8.21, 9.13, 5.89], [0.7, 10.63, 10.17], [10.54, 8.53, 8.58], [7.2, 7.39, 0.82], [1.39, 3.52, 7.95], [7.94, 4.02, 10.4], [0.06, 8.07, 6.02], [5.26, 4.17, 10.94], [5.15, 8.8, 7.76], [3.87, 0.61, 3.5], [9.35, 9.24, 0.16], [9.51, 6.23, 10.43], [10.7, 5.92, 8.02], [4.0, 3.17, 6.73], [2.86, 8.92, 2.34], [3.18, 10.47, 10.91]], "W": [[6.51, 2.93, 0.06], [4.49, 9.93, 6.59], [1.25, 8.18, 2.2], [0.64, 7.33, 7.5], [3.63, 5.01, 2.95], [8.3, 1.66, 4.97], [6.01, 6.22, 5.73], [0.14, 2.48, 7.11]], "Zn": [[3.21, 4.84, 7.14], [9.79, 4.53, 9.4], [2.07, 9.15, 10.09], [4.92, 10.88, 10.93], [8.15, 10.87, 10.6], [8.03, 1.75, 8.2], [9.35, 2.61, 1.69], [6.82, 3.89, 3.26], [3.94, 7.2, 8.57], [0.25, 5.99, 0.45], [4.12, 5.83, 0.09], [4.21, 9.58, 3.45], [10.6, 10.61, 8.59], [7.87, 9.38, 7.68], [2.0, 1.02, 10.65], [9.14, 7.51, 5.27], [6.5, 7.08, 2.65], [2.77, 7.27, 5.1], [5.49, 2.77, 5.73], [0.76, 5.05, 4.91], [8.91, 8.35, 1.75], [3.48, 2.04, 8.11], [2.5, 1.16, 2.54], [7.95, 5.62, 0.55], [10.66, 10.77, 0.86], [1.16, 3.69, 1.67]]}}, "density": {"method": "The volume that VASP's r²SCAN+rVV10 gave after the learned potential's quench.", "known_error": "It was 4% from the measured density (root mean square) in 45 oxide glasses and dense films.", "g_per_cm3": 5.71}, "thermal_conductivity": {"method": "Calculated by the harmonic theory of Allen and Feldman, in r²SCAN+rVV10 without spin, by our plane-wave PAW DFT code. That relaxed the cell's atoms again at its volume, to 0.003 eV/Å, and found its force constants by perturbation theory, at 500 eV and Γ. They were interpolated to 4×4×4 wavevectors, with the long-ranged forces of the Born charges. A mode's diffusivity sums its couplings to the others by the heat flux, and we gave that sum's delta function a Gaussian's standard deviation of 0.96 meV, which is four spacings of the lower half of the modes. The modes have Bose–Einstein statistics, and the structure is frozen at every temperature. Anharmonicity, the long free paths of sound waves, any electrons' heat and a film's interfaces are left out.", "known_error": "It usually reads low, and it failed its check on films. For about 55 bulk oxide glasses at room temperature, it gave a median 0.8 of the measured value, and 0.65 to 1.1 for eight in ten. About a quarter of those were measured as diffusivities, which we multiplied by our own heat capacities. For 19 oxide and nitride films the median was 0.8 too, but that range was 0.5 to 1.6, and it predicted the changes between one laboratory's films no better than assuming none. In–Zn and In–Ga–Zn oxides read 0.45 to 0.75, and no oxide of Hf or Zr could be checked. Other temperatures are nearly unchecked, and the cold values can be much lower still, as Si₃N₄'s was at 100 K.", "cautions": ["Some of these results are doubtful; see the notes after them."], "at_300_k_w_per_m_k": 0.608, "along_x_y_and_z_at_300_k_w_per_m_k": [0.616, 0.647, 0.562], "by_temperature_w_per_m_k": {"100 K": 0.384, "150 K": 0.479, "200 K": 0.539, "250 K": 0.58, "300 K": 0.608, "400 K": 0.644, "500 K": 0.664, "600 K": 0.677}, "notes_on_the_results": {"cautions": ["In this cell, some interpolated modes away from Γ are imaginary, and are left out."]}}, "dielectric_response": {"method": "Perturbation theory in r²SCAN+rVV10 by our DFT code, on a shifted 2×2×2 mesh, with the ions' part from the harmonic modes at Γ. One soft mode can dominate that part in a cell.", "known_error": "These weren't themselves checked against measurements. In 356 oxide cells both constants were a median 2% above those of a method in VASP, whose static constant erred by about 25% against measured oxides. That one was 1.6 to 1.8 times too high for five of nine films with much La or Zr, and only 0.4 to 0.6 of the four highest measured constants, those of Nb₂O₅, SrTa₂O₆, LaLuO₃ and a bismuth borate.", "electronic_dielectric_constant": 3.73, "static_dielectric_constant": 14.4, "mean_born_charges_e": {"Ga": 2.99, "O": -1.93, "W": 4.93, "Zn": 2.17}}, "run_times": ["r²SCAN+rVV10 relaxation, perturbation theory with a field and Allen–Feldman sums in our DFT code (99 atoms): 611 s on 16 vCPUs (AMD EPYC)."]}